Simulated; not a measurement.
{"formula": "Y2Pd2O7", "space_group": "Fd-3m", "property": "spin–orbit splittings at the band edges", "method": {"name": "r²SCAN with spin–orbit coupling", "program": "dft", "known_error": "In our tests on 11 semiconductors with no atom heavier than tellurium, r²SCAN's split-off energies were typically 5% under the measured ones (in Carrier and Wei, arXiv:cond-mat/0403409), while its gaps are usually too narrow, and its spin splittings have had only one test against measurement (Sakano et al., arXiv:1205.3005)."}, "notes": ["The bands, and so the gap, were made self-consistent with spin–orbit coupling, with no atom moved.", "The crystal has an inversion, which with time reversal keeps every level twofold, so no band's spins are split.", "The remaining notes are on the crystal's structure and ground state.", "In our tests on compounds of Rh, Ir, Pd, Pt or Au with oxygen or a halogen, the gap in r²SCAN was typically 30 to 50% narrower than HSE06's, which may itself be too wide."], "structure": {"origin_choice": 2, "cell": {"a": 10.141}, "sites": [["Y", "16c", 0, 0, 0], ["Pd", "16d", 0.5, 0.5, 0.5], ["O", "8a", 0.125, 0.125, 0.125], ["O", "48f", 0.4118, 0.125, 0.125]], "relaxed_in": "r²SCAN", "starting_structure": "a calculated one from the Alexandria database"}, "values": {"r²SCAN_gap_without_the_coupling_eV": 1.33, "r²SCAN_gap_with_the_coupling_eV": 1.32, "valence_top_at": "X", "conduction_bottom_at": "Γ", "valence_spin_splitting_meV": 0, "valence_spin_splitting_coefficient_α_eV_Å": 0, "conduction_spin_splitting_meV": 0, "conduction_spin_splitting_coefficient_α_eV_Å": 0}, "ground_state": {"method": "r²SCAN", "program": "dft", "energy_above_hull_meV_per_atom": 0, "magnetic_order": "none"}, "notes_on_the_results": {"notes": ["Without the coupling, neither edge is a threefold level that lies clear of the other bands, so no split-off energy is given."]}, "run_times": {"this_property": ["r²SCAN+SOC single point with band energies (22 atoms, 4×4×4 k-mesh, with a search for the band edges over many further k-points): 12 s on 16 vCPUs (AMD EPYC)."]}}